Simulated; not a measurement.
{"material": "amorphous Si₈₉Sr₁₁ oxynitride with 63% N", "family": "silicate glasses and oxynitrides", "design": {"base": "Si", "second": "Sr", "second_percent": 11, "third": null, "third_percent": 0, "fourth": null, "fourth_percent": 0, "nitrogen": 63}, "nominal_atomic_percent": {"N": 37.15, "O": 21.82, "Si": 36.52, "Sr": 4.51}, "method": "One cell of this glass, which learned potentials quenched from the melt and DFT then relaxed. One cell's values scatter about the glass's. Springs kept the hot anions from pairing. So fast a quench leaves more disorder than a real glass has, and the composition may really crystallise or unmix. VASP then calculated the cells in r²SCAN+rVV10 at one k-point, without spin. A cell counts as relaxed if no force is over 0.15 eV/Å. A learned potential proposes how the ions follow a strain or a field, and directions in which it slides are pinned. That can leave one cell's modulus a fifth too high. The moduli are Voigt's averages, an upper bound. Neighbours are counted within 1.32 times the cation's usual distance to its three nearest anions, and their means are over the cations. The mean bond length averages each kind of bond's median. The formation energy is from the elements' crystals and molecules, whose runs had their own cutoff and k-meshes, with no correction. The electrons' responses are plain r²SCAN's. The spectrum is of independent electrons on a finer mesh, with the empty bands raised by HSE06's shift. Tauc's line is fitted where α is 30,000 to 200,000 per cm, and no gap is given where it ends well below the cells' lowest transitions. The index is at 633 nm, from ε∞ in a finite field, with that spectrum's dispersion.", "check_against_measurements": {"summary": "Against measurements on dense films and bulk glasses of oxides and oxynitrides, this method's mean error, and its root-mean-square error in a change, were: density 1% low and 5% (45 cases); Young's modulus 18% low and 21% (29 cases); index 1% high and 3% (34 cases); dielectric constant κ 3% low and 37% (76 cases); Tauc gap 13% low and 23% (31 cases, and 1 with no value). Over amorphous materials of all sorts, they were 1% high and 2% for 50 bond lengths, and 1% high and 13% for 53 coordination numbers. No formation energy or thermal conductivity was compared.", "properties": {"density": {"bar": "met", "least_change_taken_as_resolved": "12%"}, "Young's modulus": {"bar": "missed, with an error in a change of 21% (23% among films), against a bar of 11% and 64% for predicting no change", "least_change_taken_as_resolved": "26%"}, "refractive index": {"bar": "missed, with an error in a change of 4.1% among films, against a bar of 3.5% and 19% for predicting no change", "least_change_taken_as_resolved": "7%"}, "dielectric constant κ": {"bar": "missed, with an error in a change of 37% (45% among films), against a bar of 15% and 90% for predicting no change", "least_change_taken_as_resolved": "45%"}, "Tauc gap": {"bar": "missed, with an error in a change of 23%, against a bar of 9% and 39% for predicting no change", "least_change_taken_as_resolved": "26%"}, "mean bond length": {"bar": "missed, with an error in a change of 2.7% among films, against a bar of 2% and 22% for predicting no change", "least_change_taken_as_resolved": "4%"}, "mean coordination number": {"bar": "missed, with an error in a change of 13% (15% among films), against a bar of 10% and 69% for predicting no change", "least_change_taken_as_resolved": "17%"}}}, "atoms_in_the_cell": {"N": 38, "O": 22, "Si": 37, "Sr": 5}, "density_g_per_cm3": 3.06, "youngs_modulus_gpa": 133.359, "mean_coordination": 4.357, "mean_bond_length_angstrom": 1.914, "formation_energy_ev_per_atom": -1.745, "static_dielectric_constant": 8.706, "refractive_index": 1.859, "tauc_gap_ev": 4.352, "bulk_modulus_gpa": 79.622, "shear_modulus_gpa": 54.617, "electronic_dielectric_constant": 3.364, "hse06_gap_between_levels_at_gamma_ev": 3.386, "failures": [], "structure_from_the_learned_potential": {"cubic_cell_side_angstrom": 10.903, "positions_angstrom": {"N": [[9.764, 7.09, 2.719], [3.565, 3.761, 2.538], [0.421, 2.186, 5.366], [10.507, 6.826, 8.51], [2.779, 0.461, 4.838], [4.436, 7.229, 2.288], [8.332, 5.898, 6.922], [1.62, 6.327, 2.732], [9.641, 4.541, 1.059], [6.848, 3.279, 7.462], [6.637, 8.708, 6.741], [1.31, 0.855, 9.554], [2.799, 1.397, 1.072], [5.892, 3.742, 4.704], [4.598, 3.404, 0.294], [8.335, 2.433, 4.214], [6.322, 4.41, 2.434], [0.203, 0.373, 0.821], [7.26, 3.353, 10.807], [4.42, 8.305, 10.359], [0.424, 10.826, 3.704], [9.508, 3.846, 6.378], [1.497, 4.255, 0.712], [8.833, 9.534, 7.327], [0.63, 10.732, 6.924], [7.667, 7.471, 9.068], [3.056, 1.28, 7.525], [4.247, 9.791, 5.979], [10.856, 6.1, 5.103], [2.573, 8.286, 4.313], [0.242, 6.771, 0.414], [8.014, 10.485, 4.7], [3.841, 5.591, 4.415], [5.909, 5.999, 0.128], [8.265, 5.341, 4.223], [10.195, 2.667, 10.495], [3.16, 5.954, 0.403], [4.809, 9.758, 3.164]], "O": [[0.259, 2.558, 2.361], [5.484, 7.704, 4.71], [9.599, 0.496, 9.044], [7.074, 0.17, 2.361], [4.255, 7.044, 6.8], [6.782, 8.584, 0.413], [2.8, 9.722, 8.507], [9.167, 1.228, 6.638], [1.803, 7.69, 9.503], [6.471, 9.964, 9.173], [5.33, 10.764, 0.522], [8.599, 7.909, 5.002], [8.474, 6.77, 0.507], [9.234, 0.807, 2.386], [5.046, 1.542, 2.594], [5.201, 1.609, 6.143], [8.772, 4.701, 9.07], [2.21, 5.36, 6.61], [10.333, 9.029, 10.192], [4.432, 4.202, 6.782], [2.387, 9.727, 0.234], [7.118, 7.75, 2.822]], "Si": [[3.745, 5.565, 6.183], [3.146, 6.935, 3.477], [5.672, 9.466, 10.523], [8.277, 6.996, 3.715], [2.854, 8.855, 9.872], [8.926, 6.479, 8.378], [1.924, 0.192, 8.097], [4.512, 6.93, 0.584], [9.77, 6.209, 1.21], [7.436, 8.958, 8.19], [1.036, 0.597, 5.108], [1.569, 5.985, 0.999], [8.83, 3.763, 10.575], [1.85, 0.362, 0.273], [4.876, 4.443, 3.51], [9.359, 5.415, 5.609], [5.497, 0.051, 2.198], [5.558, 8.185, 3.184], [3.434, 9.775, 4.418], [9.844, 0.002, 7.472], [3.223, 4.294, 0.842], [7.369, 3.888, 3.816], [10.853, 0.891, 2.466], [5.658, 3.189, 6.282], [0.049, 3.413, 0.981], [8.005, 9.275, 5.767], [0.155, 7.681, 9.836], [9.62, 2.347, 5.538], [3.986, 2.289, 1.663], [7.133, 7.107, 10.634], [0.257, 6.793, 3.654], [3.886, 0.62, 6.216], [8.096, 0.747, 3.577], [10.624, 1.029, 10.174], [8.181, 4.222, 7.459], [6.133, 4.284, 0.705], [5.113, 8.339, 6.173]], "Sr": [[9.164, 9.457, 1.316], [5.719, 1.922, 9.28], [1.379, 7.7, 6.828], [1.32, 3.325, 7.675], [1.601, 3.923, 4.107]]}}, "structure_relaxed_by_dft": {"cubic_cell_side_angstrom": 10.861, "positions_angstrom": {"N": [[9.836, 7.185, 2.736], [3.545, 3.734, 2.542], [0.412, 2.172, 5.33], [10.486, 6.806, 8.454], [2.726, 0.434, 4.771], [4.445, 7.147, 2.266], [8.308, 5.911, 6.876], [1.644, 6.228, 2.671], [9.643, 4.558, 1.082], [6.852, 3.252, 7.433], [6.562, 8.681, 6.733], [1.311, 0.847, 9.521], [2.784, 1.362, 1.116], [5.907, 3.752, 4.703], [4.608, 3.34, 0.312], [8.301, 2.444, 4.188], [6.301, 4.385, 2.427], [0.188, 0.373, 0.827], [7.265, 3.322, 10.775], [4.405, 8.253, 10.305], [0.361, 10.735, 3.701], [9.496, 3.871, 6.321], [1.514, 4.2, 0.643], [8.76, 9.527, 7.303], [0.614, 10.677, 6.899], [7.667, 7.469, 9.061], [3.021, 1.278, 7.434], [4.115, 9.671, 5.921], [0.002, 6.214, 5.08], [2.338, 8.174, 4.173], [0.274, 6.756, 0.398], [7.879, 10.506, 4.714], [3.823, 5.539, 4.414], [5.919, 5.955, 0.114], [8.308, 5.365, 4.163], [10.155, 2.669, 10.461], [3.177, 5.887, 0.34], [4.712, 9.665, 3.135]], "O": [[0.261, 2.546, 2.374], [5.397, 7.649, 4.688], [9.543, 0.511, 9.023], [7.016, 0.115, 2.337], [4.204, 6.978, 6.794], [6.74, 8.546, 0.442], [2.839, 9.726, 8.501], [9.143, 1.258, 6.631], [1.811, 7.662, 9.435], [6.444, 9.949, 9.159], [5.269, 10.722, 0.524], [8.575, 7.939, 5.007], [8.469, 6.776, 0.572], [9.165, 0.82, 2.371], [5.021, 1.512, 2.65], [5.188, 1.554, 6.078], [8.736, 4.718, 9.04], [2.183, 5.284, 6.592], [10.294, 9.006, 10.134], [4.416, 4.13, 6.762], [2.359, 9.663, 0.257], [7.12, 7.747, 2.836]], "Si": [[3.721, 5.491, 6.173], [3.136, 6.82, 3.407], [5.638, 9.424, 10.494], [8.34, 7.033, 3.697], [2.85, 8.82, 9.839], [8.9, 6.472, 8.336], [1.915, 0.196, 8.055], [4.515, 6.869, 0.553], [9.788, 6.237, 1.27], [7.391, 8.931, 8.169], [0.993, 0.58, 5.086], [1.586, 5.926, 0.949], [8.822, 3.787, 10.549], [1.836, 0.348, 0.289], [4.868, 4.407, 3.503], [9.393, 5.467, 5.571], [5.429, 0.018, 2.208], [5.544, 8.123, 3.168], [3.303, 9.686, 4.352], [9.793, 0.011, 7.452], [3.226, 4.238, 0.821], [7.375, 3.918, 3.798], [10.788, 0.881, 2.469], [5.661, 3.138, 6.253], [0.067, 3.399, 0.987], [7.929, 9.276, 5.754], [0.163, 7.652, 9.789], [9.579, 2.359, 5.504], [3.975, 2.257, 1.697], [7.141, 7.076, 10.619], [0.462, 7.022, 3.69], [3.846, 0.585, 6.141], [8.017, 0.767, 3.556], [10.582, 1.037, 10.141], [8.16, 4.24, 7.397], [6.13, 4.25, 0.704], [5.057, 8.274, 6.159]], "Sr": [[9.108, 9.435, 1.301], [5.774, 1.877, 9.258], [1.386, 7.654, 6.833], [1.277, 3.315, 7.684], [1.543, 3.969, 4.131]]}}, "run_times": ["melt and quench on the learned potential PET-MAD-S 1.6 (with VASP's single points, to correct its pressure), 6 runs (98 to 103 atoms): 4,886 to 5,483 s each on 4 vCPUs (AMD EPYC).", "r²SCAN+rVV10 relaxation in VASP, 6 runs (98 to 103 atoms): 187 to 1,903 s each on 16 vCPUs (AMD EPYC, Intel Xeon).", "r²SCAN response to a field in VASP, 4 runs (98 to 102 atoms): 1,285 to 1,693 s each on 16 vCPUs (AMD EPYC).", "r²SCAN+rVV10 force constants in VASP, 4 runs (98 to 102 atoms): 441 to 693 s each on 16 vCPUs (AMD EPYC, Intel Xeon).", "r²SCAN+rVV10 elastic constants in VASP, 6 runs (98 to 103 atoms): 539 to 1,366 s each on 16 vCPUs (AMD EPYC, Intel Xeon).", "HSE06 levels in VASP, 4 runs (98 to 102 atoms): 139 to 166 s each on 16 vCPUs (AMD EPYC).", "r²SCAN optical spectrum in VASP, 4 runs (98 to 102 atoms): 589 to 737 s each on 16 vCPUs (AMD EPYC, Intel Xeon).", "r²SCAN response to a field in VASP (again, by damped steps, as the Born charges had missed their sum rule) (98 atoms): 1,887 s on 16 vCPUs (AMD EPYC)."]}